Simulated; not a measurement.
{"formula": "SrLu2O4", "space_group": "Cmcm", "property": "a calculation that gave no result", "of": {"calculation": "a search for hops in a learned potential", "settings": {"ion": "O", "by": "interstitial"}}, "method": {"name": "a search for hops in a learned potential, for the crystal as relaxed in r²SCAN", "program": "UPET 0.3.1, and the DFT code"}, "notes": ["The remaining notes are on the crystal's structure and ground state.", "The gap in r²SCAN is typically 20 to 30% too narrow, by our tests."], "caution": "The crystal's structure or ground state is in some doubt; see the notes after the results.", "structure": {"cell": {"a": 3.295, "b": 10.907, "c": 10.968}, "sites": [["Sr", "4c", 0, 0.113, 0.25], ["Lu", "8f", 0, 0.3667, 0.0721], ["O", "4a", 0, 0, 0], ["O", "4c", 0, 0.4487, 0.25], ["O", "8f", 0, 0.2639, 0.6077]], "relaxed_in": "r²SCAN", "starting_structure": "a calculated one from the Materials Project"}, "ground_state": {"method": "r²SCAN", "program": "dft", "energy_above_hull_meV_per_atom": 33, "magnetic_order": "none"}, "notes_on_the_results": {"notes": ["No barrier is given for interstitial O in all three directions, since the search in the learned potential failed to reach the saddle of a hop that may decide the barrier, and a second search, in PET-OMat, gave no sound path either. So DFT had no sound path to calculate. The search ran in the learned potential PET-MAD, in a supercell of 70 atoms that repeats every 9.9 Å, with the crystal's lattice held. The interstitial and its saddles were then relaxed again in a cell of 280 atoms (15.5 Å), whose energies are given. The potential has no notion of charge. The interstitial can rest in several forms. Form A is at (0.50, 0.05, 0.10), with 2 Lu at 2.03 Å, 2 Sr at 2.33 Å and 4 O at 2.37 to 2.54 Å. Form B, which is 1.24 eV higher, is at (0.40, 0.54, 0.04), with 1 O at 1.45 Å. Form C, which is 1.34 eV higher, is at (0.22, 0.38, 0.25), with 2 Lu at 2.19 Å and 1 O at 1.44 Å. Form D, which is 0.55 eV higher, is at (0.00, 0.13, 0.07), with 3 Lu at 2.12 to 2.27 Å, 1 Sr at 2.27 Å and 4 O at 2.33 to 2.54 Å. Energies are counted from the interstitial's lowest form. The interstitial's lowest hops are one from form A to form A, in which 2 atoms move together, by 2.04 and 2.04 Å, with its saddle at 0.26 eV; one from form B to form C, of 3.16 Å along ⟨212⟩, at 1.35 eV; another from form B to form C, of 3.16 Å along ⟨212⟩, at 1.35 eV in the smaller cell; one from form A to form B, in which 2 atoms move together, by 2.96 and 2.00 Å, at 1.39 eV; one from form C to form C, in which 2 atoms move together, by 1.02 and 1.02 Å, at 1.50 eV (0.49 in the smaller cell). A saddle that is given only for the smaller cell couldn't be followed into the larger. Of 40 candidate hops, 12 were followed to a saddle. The search dropped 12 of the 40 beforehand, for lying over about 5 eV halfway or for sliding to another resting place. As the potential relaxes them, without DFT, the hops that it followed to a saddle cross the crystal in all three directions at 1.39 eV, which is at best an upper limit. That figure doesn't count as a value. As the potential relaxes it, a form of the interstitial has equivalent places 0.6 Å apart, which the search counts as one. No saddle was sought for the step between them, so if the path needs that step, the barrier may be higher. Halfway along, and roughly relaxed by the potential in the smaller cell, 3 hops whose saddles weren't reached lie at 0.67 eV, 0.77 eV and 0.78 eV. The search broke down there, so that is no result. Their bands had their highest images at 1.27 eV, 39.55 eV and 64.59 eV when given up, which is no result either. The search was then repeated with PET-OMat as the potential. As the potential relaxes them, without DFT, the hops that it followed to a saddle cross the crystal in all three directions at 1.09 eV. That figure doesn't count as a value. As the potential relaxes it, a form of the interstitial has equivalent places 0.7 Å apart, which the search counts as one. No saddle was sought for the step between them, so if the path needs that step, the barrier may be higher. Every barrier, place, length and energy here, but the perfect crystal's, comes from structures that the learned potential relaxed and DFT didn't. Fixed settings of the search for hops, unless a run says otherwise: BFGS relaxes the defect's forms to 0.015 eV/Å or for 150 steps, whichever comes first. Each hop is first relaxed halfway along, in up to 5 of the roomiest ways past the atoms in between. Only hops that may bear on a barrier, and a few more, get a band, by one of those ways. Another way gets one only if its middle lies below that band's top, so a lower way can be missed. A band starts with 5 to 9 images between its ends, and has springs of 1 eV/Å² and the improved tangent. FIRE moves it to 0.3 eV/Å or for 25 steps, and then, with its top image climbing and looser limits for the others, to 0.04 eV/Å or for 80 steps. A band that passes a resting place is split there. A top image that hasn't settled is then moved on its own, by BFGS. A hop is given up if its ends relax to other places, if over 0.12 eV/Å is left on its top image, or if an atom jumps over 2.2 Å between images. In a larger cell BFGS relaxes each form and saddle to 0.01 eV/Å or for 110 steps, with a saddle kept from moving along its unstable mode, or along its band if none is found. It counts as lost there if its fastest atom's distance to one of its 4 nearest neighbours changes by over 0.3 Å. Any band still running 120 minutes into the search is stopped, and so is any relaxation at 180 minutes. Fixed settings of the denser bands in PET-MAD: up to 12 hops that still have no saddle, and may decide the easiest path or the barrier that was asked for, get such bands from two starts, and keep the lower. Those have 7 to 35 images between their ends, whatever number the run has set, and springs of 5 eV/Å². FIRE moves them whole for up to 250 steps, and only then do their top images climb, by BFGS. They are given up 220 minutes into the search, and in this potential the search's other two limits on time are 180 minutes longer than usual. In the supercell the potential has 0.29 eV for the saddle that limits its own easiest path, and on the same structures, with no atom moved, a second potential, PET-OMat, has −0.01 eV.", "The remaining notes are on the crystal's structure and ground state.", "The crystal lies 33 meV per atom above another structure of this formula, one from the Materials Project in space group Pnma."]}, "run_times": {"this_calculation": ["The learned potential PET-MAD, relaxations and nudged elastic bands for an interstitial's hops, then single points of the smaller cell in PET-OMat (71 atoms, at least 12 paths, minima and saddles relaxed again with 281 atoms): 4.2 h on 16 vCPUs (AMD EPYC).", "The learned potential PET-OMat, relaxations and nudged elastic bands for an interstitial's hops, then single points of the smaller cell in PET-MAD (71 atoms, at least 22 paths, minima and saddles relaxed again with 281 atoms): 4.3 h on 16 vCPUs (AMD EPYC).", "Together these used 136 vCPU-hours."]}}